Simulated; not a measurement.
{"formula": "GdAsTe", "space_group": "Pnma", "property": "refractive index and optical absorption", "method": {"name": "r²SCAN+rVV10 by independent particles, moved to HSE06's gap, without excitons, local fields, phonons or spin–orbit coupling", "program": "dft", "known_error": "We have no test on magnets, and in our tests on 54 other crystals with direct gaps over 1.2 eV, it missed the refractive index measured below the gap by 3% on average."}, "notes": ["In a magnet one shift for all transitions is crude, and those within an ion's own shell, which colour many such crystals, are missing. If p, d or f levels of Te form a band edge, spin–orbit coupling mixes them, which can brighten a weak or forbidden transition, though not one that parity forbids, and can shrink the spread between polarisations. r²SCAN+rVV10 misplaces the f levels of Gd, so the transitions from or to them are unreliable.", "Coordinates of k are in the reciprocal axes of the conventional cell.", "The remaining notes are on the crystal's structure and ground state.", "r²SCAN+rVV10 can choose the wrong magnetic order, or give one to a crystal that really has none."], "caution": "The crystal's structure or ground state is in some doubt; see the notes after the results.", "values": {"refractive_index_at_long_wavelengths": 4.16, "electronic_permittivity": 17.3, "refractive_index_at_589_nm": 4.27, "refractive_index_at_589_nm_by_polarisation": {"along a": 4.6, "along b": 4.54, "along c": 3.74}, "birefringence_at_long_wavelengths": 0.596, "birefringence_at_589_nm": 0.863, "abbe_number": null, "onset_of_direct_absorption_at_1_per_μm_eV": 0.6, "onset_above_band_gap_eV": 0.08, "onset_of_direct_absorption_at_10_per_μm_eV": 1.48, "direct_absorption_at_589_nm_per_μm": 29, "efficiency_of_an_ideal_solar_cell_0.5_μm_thick_by_direct_absorption_percent": 14.7}, "structure": {"cell": {"a": 7.58, "b": 4.061, "c": 9.965}, "sites": [["Gd", "4c", 0.2296, 0.25, 0.1582], ["As", "4c", 0.0948, 0.25, 0.4609], ["Te", "4c", 0.0862, 0.25, 0.8511]], "relaxed_in": "r²SCAN+rVV10", "starting_structure": "a measured one from the Crystallography Open Database"}, "ground_state": {"method": "r²SCAN+rVV10", "program": "dft", "energy_above_hull_meV_per_atom": 0, "magnetic_order": "antiferromagnetic"}, "notes_on_the_results": {"notes": ["Every transition is moved up by 0.21 eV, which makes the least direct gap 0.56 eV, as in HSE06. The band gap in HSE06 is 0.52 eV, and without phonons nothing is absorbed between the two.", "The transition across r²SCAN+rVV10's least direct gap, at a point near k = (0.5, 0, 0.45), is weak: its Kane energy 2|p|²/m is 0.53 eV, as a mean over polarisations (0.00 along a, 0.00 along b and 1.6 along c). The first transition at that point whose mean Kane energy is 1 eV or more lies 0.07 eV higher.", "Some polarisation reaches 1 per μm at 0.57 eV, and at 0.88 eV all of them do, a spread of 0.31 eV. By axis, it is first reached at 0.59 eV along a, 0.88 eV along b and 0.57 eV along c.", "Up to 8 eV, the mean ε₂, smoothed by 0.1 eV, has peaks of 17 at 2.7 eV and 17 at 3.3 eV.", "Light of 589 nm lies above the direct gap, so the index there is the real part of a complex one, which we haven't tested and which can change fast with the wavelength. The mean index doesn't rise from 656 nm to 486, where it is 4.48 and 4.41, so it has no Abbe number.", "Sunlight (AM1.5G) offers 66.2 mA/cm² above the band gap of 0.52 eV, of which a film 500 nm thick on a mirror, with no reflection at its front, absorbs 62.0. With only the radiative loss of a perfect absorber with that gap, a film's efficiency would be 14.7%.", "The onsets share the error of HSE06's gap. In our tests on 27 semiconductors to which it gave under 1 eV, HSE06 missed the measured gap by 0.2 eV on average.", "The remaining notes are on the crystal's structure and ground state.", "In r²SCAN+rVV10, a gap as narrow as this crystal's is often half the real one, or less."]}, "run_times": {"this_property": ["HSE06 single point with band energies (12 atoms, 45 k-points, bands at 7 k-points, spin-polarised): 3.2 min on 16 vCPUs (Intel Xeon Platinum 8259CL).", "PBEsol+U single point, 2 runs (12 atoms, 8 k-points, spin-polarised): 11 to 14 s each on 4 vCPUs (Intel Xeon 6975P-C).", "PBEsol+U search for the lowest filling of the orbitals (12 atoms, 8 k-points, spin-polarised, light settings): 57 s on 4 vCPUs (Intel Xeon Platinum 8175M).", "HSE06 single point with band energies (12 atoms, 45 k-points, bands at 7 k-points, spin-polarised): 9.8 min on 16 vCPUs (Intel Xeon).", "r²SCAN+rVV10 single point with independent-particle optics, 2 runs (12 atoms, 120 k-points, spin-polarised): 83 s (1 k-point for the optics, 64 empty bands) and 20 min (104 empty bands, k·p interpolation between the k-points) on 16 vCPUs (AMD EPYC).", "Together these used 9.4 vCPU-hours."]}}